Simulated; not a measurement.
{"formula": "PbO", "space_group": "P4/nmm", "property": "point defect", "of": {"defect": "S on O's site"}, "method": {"name": "r²SCAN+rVV10 supercell at one k-point, searched from several starting structures in PBEsol, corrected for its size, and set against HSE06's band edges, with the energies of the states that are stable or nearly so from a larger supercell of 100 atoms", "program": "VASP 6.6.1, with our DFT code for the band edges and the permittivity, and pydefect 0.10.1 for the correction", "known_error": "This sort of defect wasn't checked systematically, but donors' levels deeper than 0.1 eV were 0.4 eV from measured ones on average, and anion vacancies' 0.6 eV; formation energies were 0.5 eV off for Schottky and Frenkel pairs, nearly all in halides, and a like calculation of neutral oxygen vacancies was 0.8 eV off; those tests had no larger supercell."}, "notes": ["Charges from +2 to −2 were calculated, in a supercell of 48 atoms whose images lie 10.2 Å apart. There, at one mean-value k-point, away from Γ, VASP relaxed 16 defect structures with PBEsol, and then, with r²SCAN+rVV10, the best at each charge that the defect held. A relaxation stops, often at its first step in the second functional, once it is predicted to gain under 4 meV more in the first or 8 meV in the second, and that gain is counted. One that runs out of steps may have up to 50 meV left. The size correction (after Kumagai and Oba) uses a static permittivity of 8.5 to 19.5 by axis.", "O₂ is taken as no richer than at 1000 K and 1 bar, and all else is at 0 K.", "The remaining notes are on the crystal's structure and ground state.", "The gap in r²SCAN+rVV10 is typically 20 to 30% too narrow, by our tests."], "caution": "Some of these results are doubtful; see the notes after them.", "structure": {"origin_choice": 2, "cell": {"a": 3.979, "c": 5.012}, "sites": [["Pb", "2c", 0.25, 0.25, 0.2363], ["O", "2a", 0.75, 0.25, 0]], "relaxed_in": "r²SCAN+rVV10", "starting_structure": "a measured one from the Crystallography Open Database"}, "values": {"host_band_gap_eV": 1.89, "stable_charges": [2, 0], "further_charges_may_be_stable": true, "transition_levels": [{"charges": "+2/0", "above_valence_band_eV": 0.21, "below_conduction_band_eV": 1.68}], "formation_energy_with_fermi_level_at_valence_band_top_eV": {"+2": 1.09, "0": 1.51}, "formation_energy_with_fermi_level_in_mid_gap_eV": 1.51, "growth_for_these_energies": {"favours_the_defect": "most", "chemical_potentials_from_elements_at_0_K_eV": {"S": -0.97, "O": -2.18}, "in_equilibrium_with": ["solid PbS from the Materials Project"]}}, "ground_state": {"method": "r²SCAN+rVV10", "program": "our DFT code", "energy_above_hull_meV_per_atom": 0, "magnetic_order": "none"}, "notes_on_the_results": {"notes": ["Aligned by the mean electrostatic potential, HSE06's valence-band top lies 0.26 eV below r²SCAN+rVV10's, and its conduction-band bottom 0.13 eV above r²SCAN+rVV10's, whose gap is 1.50 eV with the supercell's settings. These values leave out spin–orbit coupling, which narrows the ground state's gap by 0.05 eV. Unless it is said below, a deep level stays put while those edges move, so its depth changes by that edge's shift.", "With r²SCAN+rVV10, VASP also relaxed the states that are stable or nearly so in a larger supercell, of 100 atoms whose images lie 12.9 Å apart, and corrected them likewise. That changed their energies by −0.34 eV at +2 and +0.09 eV at 0. The results include those changes, while the structures and any other state's energy are the first cell's. Counting from the valence-band top, the first cell alone gave no level in the gap. A still larger cell might move (+2/0) by up to as much again, either way.", "The level (+2/0) takes more than one electron at once, and there the charge +1 lies at most 0.21 eV higher (which is what a free hole adds to the charge of 0), so the size of any negative U isn't known.", "At a charge of 0, it has 4 Pb at 2.62 to 2.72 Å and 4 O at 3.03 to 3.09 Å, where O had 4 Pb at 2.32 Å and 4 O at 2.81 Å, and lies 0.9 Å off the site. At a charge of +2, it has 2 O at 1.71 to 2.93 Å, where O had 4 Pb at 2.32 Å and 4 O at 2.81 Å (of which 4 Pb are now 2.64 to 2.81 Å away and 2 O are now 3.02 Å away), and lies 0.4 Å off the site, and one O atom has moved 0.7 Å towards the defect's site.", "That near the valence-band top, and at so high a charge, (+2/0) may not lie in the gap at all, given the error of the correction for the cell's size.", "The level (+2/0) lies inside r²SCAN's own valence band, and would leave the gap if it moved with that edge to HSE06's. An electron that might trap itself beside it wasn't sought. Only the nearest neighbours are listed, so longer bonds may be left out."]}, "run_times": {"this_property": ["Our DFT code, r²SCAN single point, 2 runs (4 atoms): 4 s (108 k-points) and 4 s (490 k-points) on 4 vCPUs (Intel Xeon).", "Our DFT code, r²SCAN single point with band energies, 3 runs (4 atoms): from 3 s (108 k-points, bands at 89 k-points) to 5 s (216 k-points, bands at 4 k-points) on 4 vCPUs, summing to 12 s.", "Our DFT code, HSE06 single point with band energies (4 atoms, 108 k-points, bands at 1 k-point): 11 s on 16 vCPUs (AMD EPYC).", "Our DFT code, r²SCAN DFPT Γ-point phonons, permittivity and Born charges with their ground state (4 atoms, 192 k-points, further k-points of its own for the field's response): 22 s on 4 vCPUs (AMD EPYC).", "pydefect, finite-size charge corrections, 15 runs: 2 to 4 s each on 4 vCPUs (AMD EPYC), summing to 39 s.", "Its runs, timed or not, include those on the perfect crystal, and any on an element, but not those behind its hull of competing phases."]}}